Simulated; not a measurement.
{"formula": "LiCu2SbS4", "space_group": "I-42m", "property": "lattice thermal conductivity", "of": {"temperature_K": 600}, "method": {"name": "the phonons' Boltzmann equation with three-phonon, four-phonon and isotope scattering, and wave-like tunnelling between branches, on forces from r²SCAN", "program": "The DFT code, phono3py 4.13 and FourPhonon 1.3, with our own scripts for the force constants", "known_error": "In our tests near 300 K, some in PBEsol, crystals that were too anharmonic for this method or had imaginary modes came out at 0.3 to 4 times the measured value."}, "notes": ["The crystal is taken as perfectly ordered, and any mixing of its elements on one kind of site, as in a solid solution, would usually lower the conductivity, and greatly if their masses differ widely.", "Wavevectors q are in the reciprocal axes of the conventional cell.", "The values leave out spin–orbit coupling.", "The remaining notes are on the crystal's structure and ground state.", "r²SCAN puts Cu's and Ag's filled d levels too high, so such a compound's gap is typically 0.6 to 1.1 eV too narrow, and can close."], "caution": "Some of these results are doubtful; see the notes after them.", "values": {"conductivity_W_per_m_K": null}, "structure": {"cell": {"a": 5.489, "c": 10.668}, "sites": [["Li", "2a", 0, 0, 0], ["Cu", "4d", 0, 0.5, 0.25], ["Sb", "2b", 0, 0, 0.5], ["S", "8i", 0.2471, 0.2471, 0.3649]], "relaxed_in": "r²SCAN", "starting_structure": "a calculated one, made by putting other elements into a structure from the Materials Project or the Crystallography Open Database and relaxing it with the learned potential PET-OMat"}, "ground_state": {"method": "r²SCAN", "program": "dft", "energy_above_hull_meV_per_atom": 14, "magnetic_order": "none"}, "notes_on_the_results": {"notes": ["The conductivity isn't settled, since in displacements as large as thermal motion's at 600 K the cubic forces are 34.0% of the harmonic ones, and we trust force constants of the lattice at rest only up to 30%. The fitted force constants give no imaginary phonon.", "Its phonons' widths are on average 8.9% of their frequencies, where we trust this perturbation theory only up to 8%. Without four-phonon scattering, whose calculated rates are unsure once they are so high, the mean width would be 5.8%. The solution itself came to 2.09 W/(m K), as a mean over directions. That and the figures below may be far off, and count as no values. In our tests, crystals that were too anharmonic mostly came out at 0.4 to 0.9 times their measured conductivities, but CuI at 4 times. The force constants were fitted to the forces in 140 randomly displaced supercells, with Born charges found by perturbation theory with r²SCAN.", "By direction, the solution came to 2.04 W/(m K) in the plane of a and b, and 2.20 along c.", "The heat capacity is 2.01 MJ/(m³ K). In displacements as large as classical thermal motion's, the cubic forces are 34% of the harmonic ones. The strongest bonds set that figure, which says little of a loosely held atom. Over all the modes, most of which carry little heat, the phonons' widths are on average 8.9% of their frequencies, and would be 5.8% without four-phonon scattering. Four-phonon collisions make 28% of the scattering of those that carry the heat.", "Half of the heat is carried by phonons below 33 cm⁻¹, and nine tenths below 62, in a spectrum that reaches 391 and whose widest gap runs from 140 to 164. Half is carried by free paths of over 42 nm, in modes that hold 0.32% of the heat capacity. Half is carried by phonons that are faster than 2.4 km/s, and half by those that live longer than 17 ps. These medians follow whichever modes still carry the heat, so more scattering can raise them.", "By frequency, 20% of the heat is carried below 20 cm⁻¹, and from there, in steps of 10 cm⁻¹, the shares are 25, 21, 14, 8, 5 and 2%, with 4% above 80. By branch, counted from the lowest at each wavevector, the first 6 carry 36, 33, 25, 1, 1 and 1%, and the other 18 together 4%.", "These are the 8 modes with the largest shares of the heat on this mesh of 1,210 wavevectors, each with its number of equivalent wavevectors, its frequency, speed and lifetime, and their joint share: branch 1 at q = (1/11, 0, 0), ×4, 15 cm⁻¹, 2.7 km/s, 88 ps, 5.1%; branch 3 at q = (1/11, 0, 0), ×4, 23 cm⁻¹, 4.1 km/s, 36 ps, 4.9%; branch 2 at q = (1/11, 0, 0), ×4, 16 cm⁻¹, 2.8 km/s, 80 ps, 4.8%; branch 3 at q = (1/11, 0, 1/5), ×8, 40 cm⁻¹, 4.4 km/s, 14 ps, 4.1%; branch 1 at q = (1/11, 0, 1/5), ×8, 16 cm⁻¹, 2.0 km/s, 71 ps, 4.1%; branch 3 at q = (0, 0, 1/5), ×2, 29 cm⁻¹, 4.5 km/s, 42 ps, 4.0%; branch 2 at q = (1/11, 0, 1/5), ×8, 25 cm⁻¹, 2.8 km/s, 32 ps, 3.6%; branch 2 at q = (0, 0, 1/5), ×2, 18 cm⁻¹, 2.7 km/s, 72 ps, 2.4%. The modes nearest Γ also stand for the longer waves that the mesh misses, so their shares, and those of the lowest frequencies, depend on the mesh. The four-phonon rates are sampled at random, so the lifetime and share of a mode that is scattered mostly that way can be far off.", "It would be 37% higher without four-phonon scattering, the same with one isotope of each element, and the same by relaxation times, which treat every collision as resisting the flow. Tunnelling between modes gives 10% of it, or 0.21 W/(m K), which is left out of the shares of the heat above. Our own correction for the longest sound waves, which phono3py's mesh samples poorly, gives 16% of the conductivity. In grains of 100 nm, whose walls scatter every phonon, it is 1.35 W/(m K), or 65% as much. That includes 0.21 W/(m K) of tunnelling, which was calculated again with the walls' scattering added to the modes' widths. Of the heat in those grains, tunnelling aside, half is carried below 40 cm⁻¹ and nine tenths below 71, and the lowest three branches carry 90%. Tunnelling isn't calculated again for the mean values without four-phonon scattering and with one isotope of each element, but is held at 0.21 W/(m K).", "By the fitted force constants, the lowest optical mode at Γ is 77 cm⁻¹, moving the atoms mostly perpendicular to c, with 45% of its kinetic energy on Cu, 26% on Sb and 26% on S; and the lowest mode of the waves that double the cell, at q = (1/2, 0, 1/2), is 52 cm⁻¹, with 43% of its kinetic energy on Cu, 35% on Sb and 22% on S. A mode can be low because its atoms are heavy, so these shares needn't show which atom is held most loosely.", "At 600 K its phonons are strongly damped. Heat then also shifts their frequencies, which is left out, and can change the value by a third or more.", "A separate calculation of its harmonic spectrum, by frozen waves, found no imaginary mode at its own wavevectors."]}, "run_times": {"this_property": ["Drawing of randomly displaced supercells: 1 s on 4 vCPUs (AMD EPYC).", "r²SCAN single point, 144 runs: from 6 s (24 atoms, 32 k-points) to 52 s (24 atoms, 108 k-points) on 16 vCPUs, summing to 51 min.", "r²SCAN DFPT permittivity and Born charges with their ground state (8 atoms, 245 k-points, further k-points of its own for the field's response): 95 s on 4 vCPUs (Intel Xeon 6975P-C).", "phono3py and FourPhonon, phonon Boltzmann transport with three-phonon scattering and randomly sampled four-phonon processes, after a fit of force constants to given forces (8 atoms, 1,210 three-phonon q-points): 2.7 min on 16 vCPUs (AMD EPYC).", "Together these used 14 vCPU-hours."]}}